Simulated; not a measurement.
{"material": "amorphous Si₇₉Sr₂₁ oxide", "family": "silicate glasses and oxynitrides", "design": {"base": "Si", "second": "Sr", "second_percent": 21, "third": null, "third_percent": 0, "fourth": null, "fourth_percent": 0, "nitrogen": 0}, "nominal_atomic_percent": {"O": 64.16, "Si": 28.32, "Sr": 7.53}, "method": "One cell of this glass, which learned potentials quenched from the melt and DFT then relaxed. One cell's values scatter about the glass's. Springs kept the hot anions from pairing. So fast a quench leaves more disorder than a real glass has, and the composition may really crystallise or unmix. VASP then calculated the cells in r²SCAN+rVV10 at one k-point, without spin. A cell counts as relaxed if no force is over 0.15 eV/Å. A learned potential proposes how the ions follow a strain or a field, and directions in which it slides are pinned. That can leave one cell's modulus a fifth too high. The moduli are Voigt's averages, an upper bound. Neighbours are counted within 1.32 times the cation's usual distance to its three nearest anions, and their means are over the cations. The mean bond length averages each kind of bond's median. The formation energy is from the elements' crystals and molecules, whose runs had their own cutoff and k-meshes, with no correction. The electrons' responses are plain r²SCAN's. The spectrum is of independent electrons on a finer mesh, with the empty bands raised by HSE06's shift. Tauc's line is fitted where α is 30,000 to 200,000 per cm, and no gap is given where it ends well below the cells' lowest transitions. The index is at 633 nm, from ε∞ in a finite field, with that spectrum's dispersion.", "check_against_measurements": {"summary": "Against measurements on dense films and bulk glasses of oxides and oxynitrides, this method's mean error, and its root-mean-square error in a change, were: density 1% low and 5% (45 cases); Young's modulus 18% low and 21% (29 cases); index 1% high and 3% (34 cases); dielectric constant κ 3% low and 37% (76 cases); Tauc gap 13% low and 23% (31 cases, and 1 with no value). Over amorphous materials of all sorts, they were 1% high and 2% for 50 bond lengths, and 1% high and 13% for 53 coordination numbers. No formation energy or thermal conductivity was compared.", "properties": {"density": {"bar": "met", "least_change_taken_as_resolved": "12%"}, "Young's modulus": {"bar": "missed, with an error in a change of 21% (23% among films), against a bar of 11% and 64% for predicting no change", "least_change_taken_as_resolved": "26%"}, "refractive index": {"bar": "missed, with an error in a change of 4.1% among films, against a bar of 3.5% and 19% for predicting no change", "least_change_taken_as_resolved": "7%"}, "dielectric constant κ": {"bar": "missed, with an error in a change of 37% (45% among films), against a bar of 15% and 90% for predicting no change", "least_change_taken_as_resolved": "57%"}, "Tauc gap": {"bar": "missed, with an error in a change of 23%, against a bar of 9% and 39% for predicting no change", "least_change_taken_as_resolved": "26%"}, "mean bond length": {"bar": "missed, with an error in a change of 2.7% among films, against a bar of 2% and 22% for predicting no change", "least_change_taken_as_resolved": "4%"}, "mean coordination number": {"bar": "missed, with an error in a change of 13% (15% among films), against a bar of 10% and 69% for predicting no change", "least_change_taken_as_resolved": "17%"}}}, "atoms_in_the_cell": {"O": 63, "Si": 28, "Sr": 7}, "density_g_per_cm3": 2.649, "youngs_modulus_gpa": 53.034, "mean_coordination": 4.429, "mean_bond_length_angstrom": 1.892, "formation_energy_ev_per_atom": -3.062, "static_dielectric_constant": 5.294, "refractive_index": 1.514, "tauc_gap_ev": 6.651, "bulk_modulus_gpa": 33.726, "shear_modulus_gpa": 21.421, "electronic_dielectric_constant": 2.264, "hse06_gap_between_levels_at_gamma_ev": 5.526, "failures": [], "structure_from_the_learned_potential": {"cubic_cell_side_angstrom": 11.494, "positions_angstrom": {"O": [[9.273, 2.064, 9.253], [9.946, 6.653, 8.768], [4.45, 7.982, 10.763], [7.734, 11.395, 8.905], [7.553, 2.919, 5.54], [6.016, 1.2, 6.898], [4.195, 3.966, 11.435], [1.917, 10.784, 4.42], [8.919, 7.645, 2.796], [8.712, 8.983, 8.676], [0.637, 6.388, 6.38], [11.348, 8.96, 8.771], [5.685, 2.513, 3.839], [0.647, 10.526, 6.761], [6.554, 6.913, 2.134], [10.673, 2.661, 1.943], [8.642, 10.422, 11.048], [6.325, 2.275, 11.131], [4.368, 5.627, 2.83], [6.877, 7.62, 4.646], [8.241, 2.909, 2.968], [8.136, 5.103, 9.718], [3.618, 5.071, 9.335], [0.955, 9.054, 0.786], [6.75, 4.882, 3.872], [8.729, 1.137, 6.825], [1.149, 0.832, 2.421], [1.402, 11.137, 9.243], [0.228, 1.171, 0.024], [2.479, 7.419, 2.266], [5.053, 7.859, 6.605], [7.197, 9.58, 2.968], [4.388, 7.987, 3.979], [2.573, 6.258, 4.621], [0.625, 8.615, 4.973], [11.248, 3.038, 7.018], [2.692, 5.049, 6.984], [3.159, 2.348, 9.521], [4.473, 10.768, 10.784], [1.142, 5.863, 9.057], [2.892, 9.263, 6.311], [3.005, 7.412, 8.162], [1.189, 4.128, 5.003], [6.179, 4.37, 1.368], [10.425, 6.571, 4.545], [5.418, 0.035, 3.003], [1.591, 3.997, 10.734], [10.417, 11.395, 8.442], [4.392, 9.602, 8.52], [3.276, 1.427, 3.81], [4.559, 2.086, 1.594], [9.731, 5.026, 2.593], [0.841, 1.595, 4.967], [11.321, 7.151, 2.127], [5.707, 9.916, 5.101], [1.316, 6.455, 0.14], [10.306, 3.266, 4.542], [10.096, 8.091, 6.627], [10.672, 5.115, 10.676], [6.525, 9.211, 9.962], [10.067, 0.12, 1.809], [8.911, 7.171, 11.24], [7.421, 0.329, 4.686]], "Si": [[5.941, 5.435, 2.571], [7.304, 1.304, 6.032], [6.475, 10.74, 3.938], [2.611, 5.885, 8.375], [3.161, 3.765, 10.225], [4.702, 1.492, 3.074], [0.764, 5.402, 10.566], [9.794, 3.45, 3.025], [9.047, 0.749, 8.362], [7.371, 7.955, 3.137], [10.026, 8.172, 8.251], [0.136, 2.971, 5.479], [1.772, 5.425, 5.723], [1.777, 0.817, 3.916], [4.866, 9.364, 10.132], [5.379, 3.096, 0.598], [11.193, 7.467, 5.638], [7.932, 9.957, 9.714], [7.069, 3.295, 4.044], [5.474, 8.32, 5.132], [1.529, 9.807, 5.634], [3.826, 8.571, 7.435], [9.35, 6.037, 10.207], [0.282, 10.483, 8.35], [11.26, 1.142, 1.552], [1.198, 7.579, 1.293], [3.425, 6.825, 3.4], [10.12, 6.533, 2.976]], "Sr": [[6.377, 6.589, 10.847], [5.135, 0.955, 9.092], [8.554, 1.339, 0.082], [9.044, 3.94, 7.691], [0.578, 2.003, 9.282], [9.984, 9.292, 1.048], [2.173, 11.003, 0.031]]}}, "structure_relaxed_by_dft": {"cubic_cell_side_angstrom": 11.471, "positions_angstrom": {"O": [[9.26, 2.057, 9.245], [9.918, 6.63, 8.764], [4.426, 7.959, 10.752], [7.708, 11.369, 8.871], [7.551, 2.922, 5.532], [6.013, 1.2, 6.875], [4.185, 3.969, 11.432], [1.925, 10.764, 4.414], [8.912, 7.64, 2.785], [8.693, 8.963, 8.651], [0.646, 6.37, 6.369], [11.332, 8.928, 8.759], [5.665, 2.526, 3.85], [0.641, 10.493, 6.744], [6.547, 6.908, 2.123], [10.664, 2.668, 1.937], [8.627, 10.416, 11.018], [6.311, 2.27, 11.09], [4.361, 5.619, 2.805], [6.88, 7.6, 4.642], [8.212, 2.899, 2.952], [8.107, 5.091, 9.736], [3.599, 5.032, 9.315], [0.95, 9.064, 0.769], [6.741, 4.89, 3.868], [8.729, 1.142, 6.81], [1.142, 0.823, 2.416], [1.405, 11.121, 9.22], [0.217, 1.16, 0.018], [2.484, 7.426, 2.242], [5.043, 7.818, 6.593], [7.174, 9.569, 2.962], [4.39, 7.975, 3.966], [2.559, 6.244, 4.586], [0.631, 8.59, 4.955], [11.211, 3.037, 7.013], [2.708, 5.032, 6.948], [3.14, 2.314, 9.544], [4.476, 10.751, 10.767], [1.122, 5.803, 9.016], [2.888, 9.23, 6.299], [2.991, 7.382, 8.155], [1.177, 4.109, 4.986], [6.185, 4.355, 1.364], [10.422, 6.547, 4.514], [5.385, 0.04, 3.024], [1.583, 3.986, 10.744], [10.394, 11.36, 8.433], [4.389, 9.571, 8.504], [3.252, 1.456, 3.813], [4.563, 2.081, 1.595], [9.691, 5.019, 2.562], [0.807, 1.582, 4.96], [11.31, 7.129, 2.09], [5.713, 9.895, 5.116], [1.334, 6.475, 0.096], [10.264, 3.271, 4.532], [10.073, 8.062, 6.609], [10.646, 5.107, 10.682], [6.512, 9.177, 9.949], [10.026, 0.138, 1.819], [8.899, 7.175, 11.235], [7.425, 0.337, 4.665]], "Si": [[5.937, 5.428, 2.56], [7.307, 1.309, 6.013], [6.46, 10.724, 3.942], [2.6, 5.85, 8.35], [3.147, 3.744, 10.229], [4.682, 1.504, 3.085], [0.76, 5.389, 10.546], [9.764, 3.448, 3.009], [9.03, 0.745, 8.348], [7.364, 7.946, 3.13], [10.006, 8.144, 8.233], [0.113, 2.964, 5.468], [1.774, 5.405, 5.694], [1.762, 0.819, 3.914], [4.854, 9.339, 10.12], [5.376, 3.091, 0.596], [11.175, 7.441, 5.618], [7.911, 9.935, 9.69], [7.054, 3.3, 4.042], [5.475, 8.298, 5.127], [1.531, 9.78, 5.618], [3.817, 8.536, 7.423], [9.327, 6.025, 10.213], [0.285, 10.453, 8.334], [11.232, 1.143, 1.549], [1.207, 7.583, 1.263], [3.421, 6.821, 3.377], [10.108, 6.521, 2.945]], "Sr": [[6.369, 6.586, 10.865], [5.121, 0.948, 9.061], [8.538, 1.348, 0.086], [9.012, 3.944, 7.698], [0.563, 2.004, 9.263], [9.971, 9.293, 1.047], [2.187, 11.004, 0.024]]}}, "run_times": ["melt and quench on the learned potential PET-MAD-S 1.6 (with VASP's single points, to correct its pressure), 4 runs (98 to 100 atoms): 6,036 to 11,484 s each on 4 vCPUs (AMD EPYC, Intel Xeon).", "r²SCAN+rVV10 relaxation in VASP, 6 runs (98 to 100 atoms): 218 to 682 s each on 16 vCPUs (AMD EPYC, Intel Xeon).", "r²SCAN response to a field in VASP, 4 runs (98 to 100 atoms): 989 to 2,198 s each on 16 vCPUs (AMD EPYC, Intel Xeon).", "r²SCAN response to a field in VASP (again, by damped steps, as the Born charges had missed their sum rule), 2 runs (98 to 100 atoms): 2,318 to 2,405 s each on 16 vCPUs (AMD EPYC).", "r²SCAN+rVV10 force constants in VASP, 4 runs (98 to 100 atoms): 429 to 1,066 s each on 16 vCPUs (AMD EPYC, Intel Xeon).", "r²SCAN+rVV10 elastic constants in VASP, 6 runs (98 to 100 atoms): 647 to 1,234 s each on 16 vCPUs (AMD EPYC, Intel Xeon).", "HSE06 levels in VASP, 4 runs (98 to 100 atoms): 164 to 290 s each on 16 vCPUs (AMD EPYC, Intel Xeon).", "r²SCAN optical spectrum in VASP, 4 runs (98 to 100 atoms): 435 to 725 s each on 16 vCPUs (AMD EPYC).", "melt and quench on the learned potential PET-MAD-S 1.6, 2 runs (100 atoms): 4,538 to 4,678 s each on 4 vCPUs (Intel Xeon)."]}